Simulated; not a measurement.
{"formula": "NaTi2(PO4)3", "space_group": "R-3c", "property": "relaxed structure and formation energy", "method": {"name": "r²SCAN", "program": "dft", "known_error": "On oxides and halides in our tests, it missed measured formation enthalpies by 0.07 eV per atom and volumes by 1% on average. Its competing phases and elements may have used any of our builds. Put on one zero, their energies agreed within 0.13 meV per atom in nine of ten, but about one magnetic run in fifty ended in another state."}, "notes": ["A learned potential took the relaxation's first steps, and DFT finished it. No distortion of lower symmetry was looked for, except any that an order of spins or orbitals brings, so the crystal may be unstable against one.", "The hull is built from a list of measured and predicted phases of these elements, in the same method. Most of those were relaxed by a learned potential and then loosely by DFT, which in a few left the potential's cell as it was.", "In our tests the cohesive energies of 22 transition metals missed by 0.4 eV per atom on average, and a compound carries its elements' errors in proportion.", "A label such as O1 counts that element's sites, in the structure's order.", "Through its 6 O, Na shares faces with 2 Ti, and corners with 6 P. Through its 6 O, Ti shares a face with 1 Na, and corners with 6 P. Through its 4 O, P shares corners with 2 Na and 4 Ti.", "The formation energy is relative to bcc Na, ω-Ti (lower in r²SCAN than its usual form), black P (measured enthalpies usually start from red P or else from white P, which lies higher) and O₂ molecules.", "The gap in r²SCAN is typically 20 to 30% too narrow, by our tests."], "values": {"formation_energy_eV_per_atom": -2.778, "energy_above_hull_meV_per_atom": 0, "cohesive_energy_eV_per_atom": 5.82, "band_gap_eV": 2.97, "gap_is_direct": false, "least_direct_gap_eV": 3.01, "density_g_per_cm3": 2.93, "volume_Å3_per_atom": 12.71, "magnetic_order": "none", "dimensions_of_bonding": 3, "is_polar": false, "nearest_neighbours_Å": {"P–O": 1.53, "Ti–O": 1.91, "Na–O": 2.43}, "neighbours": {"Na": "6 O at 2.43 Å", "Ti": "6 O (3 at 1.91 and 3 at 1.97 Å) [TiO₆ octahedron, angles 85 to 93°]", "P": "4 O at 1.53 Å", "O1": "1 P at 1.53 Å and 1 Ti at 1.91 Å (P–O–Ti 156°)", "O2": "1 P at 1.53 Å, 1 Ti at 1.97 Å (P–O–Ti 144°) and 1 Na at 2.43 Å"}, "shortest_distances_of_other_pairs_Å": {"Na–Ti": 3.13}, "lowest_mixture_of_other_formulas": [{"formula": "TiP2O7", "space_group": "P2_1/c", "share_of_atoms": 0.556, "formation_energy_eV_per_atom": -2.691, "structure_is_by_analogy": true}, {"formula": "NaTiO(PO4)", "space_group": "P2_1/c", "share_of_atoms": 0.444, "formation_energy_eV_per_atom": -2.807, "structure_is_from": "the Materials Project"}], "energy_above_that_mixture_meV_per_atom": -35}, "structure": {"cell": {"a": 8.541, "c": 21.722}, "sites": [["Na", "6b", 0, 0, 0], ["Ti", "12c", 0, 0, 0.1441], ["P", "18e", 0.2877, 0, 0.25], ["O", "36f", 0.0187, 0.1952, 0.1923], ["O", "36f", 0.0269, 0.1914, 0.913]], "relaxed_in": "r²SCAN", "before_relaxation": {"source": "a calculated one from the Materials Project", "space_group": "R-3c", "cell": {"a": 8.617, "c": 22.022}, "sites": [["Na", "6b", 0, 0, 0], ["Ti", "12c", 0, 0, 0.1446], ["P", "18e", 0.2872, 0, 0.25], ["O", "36f", 0.0208, 0.1957, 0.1927], ["O", "36f", 0.0274, 0.1922, 0.9122]]}}, "notes_on_the_results": {"notes": ["Learned potentials relaxed some other structures of this formula and put them higher, and DFT didn't calculate them, so one may still be lower. The nearest are in space groups P-1 and P1, and are estimated to lie about 25 and 35 meV per atom higher.", "The relaxed crystal is itself among the listed phases, one from the Materials Project, and the Materials Project or the COD lists a sample in its space group.", "No moments survive from a start with parallel spins.", "The band gap is indirect, from Γ to a point near k = (0.17, 0.17, 0). At their nearest, the two edges' k-points lie 0.25 Å⁻¹ apart. The least direct gap lies at a point near k = (0, 0, 0.4). Here k is in the reciprocal axes of the conventional cell."]}, "run_times": {"relaxation_and_ground_state": ["The learned potential PET-MAD, first guess at the structure, which DFT may not use (36 atoms): 14 s on 4 vCPUs (Intel Xeon).", "r²SCAN single point, 2 runs (36 atoms): 20 s (108 k-points) and 28 s (3×3×3 k-mesh, spin-polarised) on 4 vCPUs (Intel Xeon).", "r²SCAN relaxation (36 atoms, 3×3×3 k-mesh, 4 steps): 14 s on 4 vCPUs (Intel Xeon 6975P-C).", "r²SCAN single point with band energies, 2 runs (36 atoms, 3×3×3 k-mesh): 9 s (bands at 18 k-points) and 13 s (bands at 36 k-points) on 16 vCPUs (AMD EPYC).", "Together these used 11 vCPU-minutes."]}}